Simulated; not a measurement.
{"formula": "CsBF4", "space_group": "Pnma", "property": "point defect", "of": {"defect": "interstitial F"}, "method": {"name": "r²SCAN supercell at one k-point, searched from several starting structures in PBEsol, relaxed in VASP, given its energies by single points in our DFT code, corrected for its size, and set against HSE06's band edges", "program": "VASP 6.6.1 for the supercells' structures, with our DFT code for their energies, our DFT code for the band edges and the permittivity, and pydefect 0.10.1 for the correction", "known_error": "This sort of defect wasn't checked systematically, but donors' levels deeper than 0.1 eV were 0.4 eV from measured ones on average, and anion vacancies' 0.6 eV; formation energies were 0.5 eV off for Schottky and Frenkel pairs, nearly all in halides, and a like calculation of neutral oxygen vacancies was 0.8 eV off. All those tests but the oxygen vacancies' had VASP's energies for the supercells, and not our DFT code's. The cells weren't relaxed again in our DFT code, which would usually change the energies only slightly. A capture's relaxation and emission peak are more sensitive to that."}, "notes": ["Charges from +1 to −1 were calculated, in a supercell of 48 atoms whose images lie 9.5 Å apart. There, at one mean-value k-point, away from Γ, VASP relaxed nine defect structures with PBEsol, and then, with r²SCAN, the best at each charge that the defect held. A relaxation stops, often at its first step in the second functional, once it is predicted to gain under 4 meV more in the first or 8 meV in the second, and that gain is counted. One that runs out of steps may have up to 50 meV left. The size correction (after Kumagai and Oba) uses a static permittivity of 4.2 to 5.4 by axis.", "The remaining notes are on the crystal's structure and ground state.", "The gap of a halide in r²SCAN is typically 25 to 35% too narrow, by our tests."], "caution": "Some of these results are doubtful; see the notes after them.", "structure": {"cell": {"a": 9.73, "b": 5.702, "c": 7.653}, "sites": [["Cs", "4c", 0.1967, 0.25, 0.1559], ["B", "4c", 0.0406, 0.25, 0.7047], ["F", "4c", 0.1237, 0.25, 0.556], ["F", "4c", 0.4013, 0.25, 0.8405], ["F", "8d", 0.0693, 0.0494, 0.806]], "relaxed_in": "r²SCAN", "starting_structure": "a measured one from the Crystallography Open Database"}, "values": {"host_band_gap_eV": 10.04, "stable_charges": [1, 0, -1], "transition_levels": [{"charges": "+1/0", "above_valence_band_eV": 0.89, "below_conduction_band_eV": 9.15}, {"charges": "0/-1", "above_valence_band_eV": 3.66, "below_conduction_band_eV": 6.38}], "formation_energy_with_fermi_level_at_valence_band_top_eV": {"+1": 0.76, "0": 1.65, "-1": 5.31}, "formation_energy_with_fermi_level_in_mid_gap_eV": 0.29, "growth_for_these_energies": {"favours_the_defect": "most", "chemical_potentials_from_elements_at_0_K_eV": {"F": -1.09}, "in_equilibrium_with": ["F₂ gas at 1000 K and 1 bar"]}, "opposite_growth": {"chemical_potentials_from_elements_at_0_K_eV": {"F": -4.62}, "in_equilibrium_with": ["elemental B", "solid CsF from the Materials Project"], "adds_to_formation_energy_eV": 3.53}, "unpaired_electrons": {"+1": 0, "0": 1, "-1": 0}, "capture_of_a_carrier": {"charge_before": 0, "captures": "electron", "zero_phonon_line_eV": 6.38, "relaxation_energy_eV": 2.54, "mean_phonon_energy_meV": null, "huang_rhys_factor": null, "classical_barrier_to_nonradiative_capture_eV": null, "emission_peak_if_radiative_eV": 3.84, "emission_width_at_300_K_eV": 0.97}}, "ground_state": {"method": "r²SCAN", "program": "our DFT code", "energy_above_hull_meV_per_atom": 0, "magnetic_order": "none"}, "notes_on_the_results": {"notes": ["Aligned by the mean electrostatic potential, HSE06's valence-band top lies 1.15 eV below r²SCAN's, and its conduction-band bottom 0.16 eV above r²SCAN's, whose gap is 8.74 eV with the supercell's settings. Unless it is said below, a deep level stays put while those edges move, so its depth changes by that edge's shift.", "The formation energies and levels are from single points in our DFT code with r²SCAN, at the same k-point, on the structures that VASP relaxed: the perfect cell's and the defect's at charges of +1, 0 and −1. The elements' energies are our DFT code's too, as the chemical potentials are. The structures, the spins, the orbitals that decide which states count and the relaxation that follows a capture are VASP's. So are r²SCAN's own gap and band edges above, and the energy by which the perfect crystal traps a carrier, which therefore compares only roughly with the energies here.", "At a charge of −1, it has 6 F at 2.73 to 3.10 Å, 4 Cs at 2.76 to 3.01 Å and 1 B at 3.21 Å. At a charge of 0, with one unpaired electron and 72% of the atoms' spin on one F, it has 2 F at 2.11 to 2.19 Å, and 2 F atoms have moved 0.9 to 1.1 Å away from it. At a charge of +1, it has 2 F at 1.71 Å, and 3 F atoms have moved 0.7 to 0.8 Å off their sites.", "From its element at 0 K, whatever else that would form, it costs 1.09 eV less.", "At a charge of 0 the defect can capture an electron from the conduction-band bottom, which frees 6.38 eV. The atoms then rearrange, by 15.0 amu^½ Å in mass-weighted distance, and give 2.54 eV to phonons, so the emission peaks at 3.84 eV. Of that relaxation, 0.69 eV is the correction for the cell's size, mostly for the ions' polarisation beyond it. The motion and its forces are only those within the cell. An atom moves by 1.5 Å or more, so that distance is too long if a like site lies nearer. By the forces that set off that motion, the phonons' mean energy is 50 meV, and so the Huang–Rhys factor is 51. That makes the band 0.84 eV wide at half its height in the cold, and 0.97 eV at 300 K. The two states' parabolas cross 1.4 eV up, which is the classical barrier to capture without light. Any error in HSE06's gap passes into these energies. One pair of parabolas doesn't describe so long a move, so the phonons' energy, the Huang–Rhys factor and the barrier can't be trusted. In our tests in GaN, this method's emission peaks were 0.15 to 0.9 eV too low.", "At a charge of −1 at least one starting structure didn't settle, or rearranged the whole cell, and is left out.", "F₂ is taken as no richer than at 1000 K and 1 bar, and all else is at 0 K. With the Fermi level less than 4.73 eV below the conduction-band bottom its energy is below zero, so it would form until it had pushed the Fermi level back.", "The level (+1/0) lies inside r²SCAN's own valence band, and would leave the gap if it moved with that edge to HSE06's. By this method, the last hole at a charge of +1 is bound hardly more deeply, if at all, than one that traps itself in the perfect crystal, which gains 1.95 eV with its self-interaction avoided. So it may belong or pass to the host, and that charge may not be stable. Each charge's spin was chosen at a k-point that splits degenerate levels, and in PBEsol unless another came close there, so a higher one may be the true one. Only its likeliest places were calculated, so a lower one may have been missed. Only the nearest neighbours are listed, so longer bonds may be left out. HSE06 often makes so wide a gap too narrow, by a few tenths of an eV or, in the widest, by over 2 eV, so levels may lie further from one edge or both than is given, and one just inside the true gap may be missed. The edges' error also passes into the formation energies of charged states, and of those with a shallow or localised carrier.", "The remaining notes are on the crystal's structure and ground state.", "Learned potentials relaxed some other structures of this formula and put them higher, and DFT didn't calculate them, so one may still be lower."]}, "run_times": {"this_property": ["Our DFT code, r²SCAN single point (24 atoms, 24 k-points): 24 s on 4 vCPUs (Intel Xeon).", "Our DFT code, HSE06 single point (24 atoms, 18 k-points): 45 s on 16 vCPUs (AMD EPYC).", "Our DFT code, r²SCAN single point with band energies (24 atoms, 54 k-points, bands at 4 k-points): 34 s on 4 vCPUs (Intel Xeon).", "Our DFT code, r²SCAN DFPT Γ-point phonons, permittivity and Born charges with their ground state (24 atoms, 24 k-points, further k-points of its own for the field's response): 32 s on 16 vCPUs (AMD EPYC).", "pydefect, finite-size charge corrections, 11 runs: 2 to 3 s each on 4 vCPUs, summing to 23 s.", "Our DFT code, r²SCAN single point, 4 runs (1 k-point): from 13 s (49 atoms, charged cell) to 28 s (49 atoms, spin-polarised) on 4 vCPUs (Intel Xeon), summing to 77 s.", "Its runs, timed or not, include those on the perfect crystal, and any on an element, but not those behind its hull of competing phases."]}}